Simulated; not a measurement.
{"formula": "Nb3Ni3Rh2", "space_group": "Pmmm", "property": "plasma frequency and Fermi velocity", "method": {"name": "r²SCAN", "program": "The DFT code and BoltzTraP2 26.3.1", "known_error": "In our tests on 28 metals, its plasma frequencies missed the measured ones by 13% in the median and were mostly too high, most of all in the magnets Fe and FeSn, at 1.7 and 2.6 times the measured."}, "notes": ["BoltzTraP2 interpolated the bands from 800 irreducible k-points. The sums over the Fermi surface are at 300 K, without spin–orbit coupling. The plasma frequency is Drude's, unscreened. All electrons are taken to have one mean free path λ, which isn't calculated. Correlations that make electrons heavier are left out."], "values": {"plasma_frequency_eV": 4.22, "rms_fermi_velocity_1e5_m_per_s": 3.39, "resistivity_times_mean_free_path_1e-16_ohm_m2": 10.6, "lowest_plasma_frequency_eV": 3.8, "highest_plasma_frequency_eV": 4.66, "resistivity_times_mean_free_path_along_best_axis_1e-16_ohm_m2": 8.61, "resistivity_times_mean_free_path_along_worst_axis_1e-16_ohm_m2": 12.3}, "structure": {"cell": {"a": 3.768, "b": 3.786, "c": 7.82}, "sites": [["Nb", "1a", 0, 0, 0], ["Nb", "2s", 0.5, 0, 0.2626], ["Ni", "1c", 0, 0, 0.5], ["Ni", "1f", 0.5, 0.5, 0], ["Ni", "1h", 0.5, 0.5, 0.5], ["Rh", "2r", 0, 0.5, 0.2651]], "relaxed_in": "r²SCAN", "starting_structure": "a calculated one from the Alexandria database"}, "ground_state": {"method": "r²SCAN", "program": "dft", "energy_above_hull_meV_per_atom": 75, "magnetic_order": "none"}, "notes_on_the_results": {"notes": ["The plasma frequency is 4.66 eV along b, 4.15 along a and 3.80 along c, with a root mean square of 4.22. On their own k-mesh, these sums have 0.83 states per eV and atom at the Fermi level.", "The resistivity times λ is 8.61 × 10⁻¹⁶ Ω m² along b, 11.6 along a and 12.3 along c, with a harmonic mean of 10.6."]}, "run_times": {"this_property": ["r²SCAN single point with band energies (8 atoms, 384 k-points, bands at 125 k-points): 35 s on 4 vCPUs (Intel Xeon).", "r²SCAN single point with band energies, 5 runs (8 atoms, 384 k-points): from 7 s (bands at 400 k-points) to 10 s (bands at 320 k-points) on 16 vCPUs, summing to 44 s.", "BoltzTraP2, band interpolation and Boltzmann transport, 3 runs (8 atoms): from 3 s (7 bands, 125 irreducible k-points) to 6 s (8 bands, 800 irreducible k-points) on 4 vCPUs (AMD EPYC), summing to 13 s.", "Together these used 15 vCPU-minutes."]}}